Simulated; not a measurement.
{"series": "On the (100) face of a rock-salt oxide, a metal atom takes 1 hfac", "what_changes": "the compound", "about": "These values are gathered from the members' own records, and the series may have further members that aren't given here. A pair of members is compared in the methods that have both. The methods disagree on it if two put it in opposite orders, each by more than any stated margin, and it's otherwise too close to tell if one is within that margin. Signs are counted likewise. A percentage is null where the mean size is within the margin. Agreement between methods doesn't show that they're right.", "quantities": [{"quantity": "the energy to take up the last ligand from its acid, in eV", "methods_and_checks": ["A model of a step in thermal atomic layer etching. Materials and reagents are varied systematically, so this pair needn't be a known or workable etch. Each value is the energy of its equation's right side less the left, so a large positive one is a very unfavourable step. What isn't in square brackets is a gas. Each gas is the one written molecule, though some would condense or form dimers, as those of Al and Ga do strongly. Plane-wave PAW DFT, with no zero-point terms. Learned potentials proposed the structures, r²SCAN+rVV10 converged them, and any other method is a single point on those. RPBE has no dispersion term, so can put a state that dispersion binds, as it does a large adsorbed molecule, far too high. This sort missed our check against whether acetylacetone etches oxide powders continuously, a little or not at all, which tests only an order. Over 9 cases, the energy of an atom's whole removal from one flat face in r²SCAN+rVV10 put 7 of 20 like pairs (35%) in the measured order, where the mark was 75% and chance gives 50%. So these energies alone don't tell which oxides an acid etches. No other acid was tested. Split afterwards, 4 of 6 pairs of one valence were right, but only 3 of the other 14. The likely reason is that these energies lack the entropy of the gas that is used up, and so favour a metal that takes more ligands. With two or more ligands on the atom, one search alone can miss a far lower form. "], "members": [{"member": "CaO", "note": "[surface] + Hhfac → [Ca with 1 hfac, 1 H]. hfac is hexafluoroacetylacetonate.", "r²SCAN+rVV10": -3.15, "HSE06-D3(BJ)": -3.07, "rev-vdW-DF2": -2.68, "RPBE": -1.4, "ωB97M-V": -3.14}, {"member": "CoO", "note": "[surface] + Hhfac → [Co with 1 hfac, 1 H]. hfac is hexafluoroacetylacetonate. HSE06-D3(BJ) and rev-vdW-DF2 are less sure here.", "r²SCAN+rVV10": -2.08, "HSE06-D3(BJ)": -1.63, "rev-vdW-DF2": -1.51}, {"member": "MgO", "note": "[surface] + Hhfac → [Mg with 1 hfac, 1 H]. hfac is hexafluoroacetylacetonate.", "r²SCAN+rVV10": -2.21, "HSE06-D3(BJ)": -2.11, "rev-vdW-DF2": -1.67, "RPBE": -0.18, "ωB97M-V": -2.17}, {"member": "NiO", "note": "[surface] + Hhfac → [Ni with 1 hfac, 1 H]. hfac is hexafluoroacetylacetonate. HSE06-D3(BJ) is less sure here.", "r²SCAN+rVV10": -2.08, "HSE06-D3(BJ)": -1.66, "rev-vdW-DF2": -1.32, "RPBE": 0.65, "ωB97M-V": -2.05}]}]}